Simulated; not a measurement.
{"formula": "C17H14Cu2I2NP", "space_group": "P-1", "property": "orbital make-up of the electronic states", "method": {"name": "r²SCAN+rVV10, with Löwdin's projections of the states", "program": "our DFT code", "known_error": "In our tests on 61 crystals, our DFT code and VASP agreed within 0.05 eV on a centre and 1 point on a share nine times in ten, but another choice of orbitals often changes a share by 10 to 60% of itself, and typically moves a centre by 0.1 eV, or by 0.3 for an early metal's d and 0.7 for a metal's p."}, "notes": ["Our DFT code projects the states on free atoms' orbitals, made orthogonal by Löwdin's method, and our own script averages over energy, so counts and shares are approximate.", "A shell's centre is the mean energy of the middle 80% of its filled states, over all its element's atoms, and its marks are the means around their 10% and 90% points. Its count includes its share of the bonds, so a formally empty shell has one too.", "Energies are from the valence-band top, and states are counted down to −12 eV. A shell may have gaps between its marks, so its centre is a mean and needn't be a level. Weight in a distant band can pull a mark far out, and the centre too.", "The shares of the highest filled and the lowest empty state are means over any states that are degenerate with them. Those within 0.3 eV can differ, since a flatter band nearby can outweigh that state.", "The rest of the states lies in shells that aren't named, such as most elements' outer s, or in no orbital, as between the atoms. Most metals' empty p shells aren't projected on, so their neighbours' counts and shares take in part of that weight.", "These states are calculated without spin–orbit coupling, which would split I 5p.", "The remaining notes are on the crystal's structure and ground state.", "r²SCAN binds monovalent Cu in halides too weakly against divalent Cu and the metal, by 0.3 to 0.5 eV for each Cu atom in our tests against measurement. So it makes the real CuCl, CuBr and CuI unstable, and halides with less Cu too stable.", "r²SCAN+rVV10 puts Cu's and Ag's filled d levels too high, so such a compound's gap is typically 0.6 to 1.1 eV too narrow, and can close."], "caution": "Some of these results are doubtful; see the notes after them.", "values": {"filled_shells": {"N 2p": {"electrons_per_atom": 3.2, "centre_eV": -5.68, "lower_mark_eV": -8.9, "upper_mark_eV": -2.9}, "H 1s": {"electrons_per_atom": 0.7, "centre_eV": -6.93, "lower_mark_eV": -10.5, "upper_mark_eV": -4.4}, "Cu 3d": {"electrons_per_atom": 9.8, "centre_eV": -1.68, "lower_mark_eV": -3.3, "upper_mark_eV": -0.5}, "C 2p": {"electrons_per_atom": 2.8, "centre_eV": -5.81, "lower_mark_eV": -10.0, "upper_mark_eV": -2.5}, "P 3p": {"electrons_per_atom": 2.7, "centre_eV": -5.09, "lower_mark_eV": -8.5, "upper_mark_eV": -1.7}, "I 5p": {"electrons_per_atom": 5.5, "centre_eV": -2.37, "lower_mark_eV": -4.2, "upper_mark_eV": -0.5}}, "shares_within_0.3_eV_of_the_valence_band_top_percent": {"Cu 3d": 55, "I 5p": 28, "P 3p": 5, "C 2p": 4, "N 2p": 2, "the rest": 5}, "shares_within_0.3_eV_of_the_conduction_band_bottom_percent": {"C 2p": 64, "N 2p": 21, "Cu 3d": 2, "I 5p": 2, "P 3p": 1, "the rest": 10}, "shares_of_the_highest_filled_state_percent": {"Cu 3d": 55, "I 5p": 27, "P 3p": 5, "C 2p": 4, "N 2p": 2, "the rest": 6}, "shares_of_the_lowest_empty_state_percent": {"C 2p": 65, "N 2p": 20, "Cu 3d": 2, "P 3p": 1, "I 5p": 1, "the rest": 11}}, "structure": {"cell": {"a": 8.186, "b": 8.052, "c": 13.883, "alpha": 78.38, "beta": 87.62, "gamma": 89.36}, "sites": [["N", "2i", 0.1846, 0.2663, 0.3863], ["H", "2i", 0.022, 0.7263, 0.5247], ["H", "2i", 0.0096, 0.0259, 0.0903], ["H", "2i", 0.0978, 0.4314, 0.6032], ["H", "2i", 0.1247, 0.2821, 0.9534], ["H", "2i", 0.2023, 0.2733, 0.7793], ["H", "2i", 0.0814, 0.7249, 0.2585], ["H", "2i", 0.1192, 0.2089, 0.1933], ["H", "2i", 0.1899, 0.818, 0.0271], ["H", "2i", 0.2381, 0.5049, 0.0304], ["H", "2i", 0.3843, 0.4901, 0.6823], ["H", "2i", 0.3224, 0.5747, 0.2008], ["H", "2i", 0.4133, 0.0382, 0.8152], ["H", "2i", 0.428, 0.719, 0.934], ["H", "2i", 0.4802, 0.7879, 0.0752], ["Cu", "2i", 0.2476, 0.0429, 0.4596], ["Cu", "2i", 0.4421, 0.9383, 0.5942], ["C", "2i", 0.0095, 0.509, 0.3701], ["C", "2i", 0.0512, 0.3452, 0.4144], ["C", "2i", 0.1376, 0.0148, 0.1083], ["C", "2i", 0.1082, 0.5949, 0.293], ["C", "2i", 0.206, 0.3771, 0.9108], ["C", "2i", 0.2491, 0.3722, 0.8133], ["C", "2i", 0.1995, 0.1182, 0.1672], ["C", "2i", 0.2381, 0.8974, 0.0737], ["C", "2i", 0.2695, 0.5026, 0.9539], ["C", "2i", 0.2431, 0.5119, 0.2611], ["C", "2i", 0.2783, 0.3481, 0.3093], ["C", "2i", 0.3528, 0.4939, 0.7586], ["C", "2i", 0.3762, 0.6231, 0.8998], ["C", "2i", 0.3623, 0.1015, 0.1939], ["C", "2i", 0.4183, 0.6198, 0.8018], ["C", "2i", 0.4004, 0.8801, 0.1005], ["C", "2i", 0.4615, 0.9793, 0.1616], ["P", "2i", 0.4506, 0.2227, 0.2762], ["I", "2i", 0.1409, 0.024, 0.6451], ["I", "2i", 0.3911, 0.7624, 0.4512]], "relaxed_in": "r²SCAN+rVV10", "starting_structure": "a measured one from the Crystallography Open Database"}, "ground_state": {"method": "r²SCAN+rVV10", "program": "our DFT code", "energy_above_hull_meV_per_atom": 182, "magnetic_order": "none"}, "notes_on_the_results": {"notes": ["What a shell has below the lowest energy that is counted, as in the 2s bands of N, O and F, is left out, so its count can be short. That limit may run through a band here, so the marks and centres of H 1s may depend on it.", "The remaining notes are on the crystal's structure and ground state.", "The crystal's relaxation moved far from the starting structure.", "Its volume ends 6% smaller than in the measured structure from which it began. The calculation leaves out thermal and zero-point expansion."]}, "run_times": {"this_property": ["Our DFT code, r²SCAN+rVV10 single point with density of states (74 atoms, 36 k-points, 196-point k-mesh for the density of states): 5.0 min on 16 vCPUs (AMD EPYC)."]}}